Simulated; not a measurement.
{"formula": "Ag6Mo10O33", "space_group": "P-1", "property": "relaxed structure and ground state", "method": {"name": "PBE", "program": "dft", "in_general": "The crystal is relaxed with density functional theory in a plane-wave PAW code, using PBE, a GGA functional, with spin. DFT starts from a learned potential's guess (PET-MAD or PET-OMat) where that lies near the starting structure, and from the starting structure too where the guess goes far. A few collinear magnetic orders are tried wherever a moment survives, and the relaxation keeps the starting symmetry unless such an order lowers it. All this is at 0 K, for perfectly ordered crystals, without zero-point energy, spin–orbit coupling, a Hubbard U or long-range dispersion forces."}, "values": {"volume_Å3_per_atom": 14.74, "density_g_per_cm3": 4.91, "formation_energy_eV_per_atom": -1.601, "band_gap_eV": 1.88, "least_direct_gap_eV": 1.96, "magnetic_order": "none"}, "structure": {"cell": {"a": 7.571, "b": 9.036, "c": 11.734, "alpha": 73.57, "beta": 75.67, "gamma": 72.33}, "sites": [["Ag", "2i", 0.2298, 0.3941, 0.1693], ["Ag", "2i", 0.3496, 0.0056, 0.2463], ["Ag", "2i", 0.5368, 0.3754, 0.7021], ["Mo", "2i", 0.0656, 0.78, 0.5378], ["Mo", "2i", 0.1591, 0.1969, 0.9386], ["Mo", "2i", 0.1801, -0.0019, 0.6832], ["Mo", "2i", 0.278, 0.8139, 1.0026], ["Mo", "2i", 0.4342, 0.2189, 0.4593], ["O", "1a", 0, 0, 0], ["O", "2i", 0.0364, -0.002, 0.3783], ["O", "2i", 0.014, 0.6537, 0.6758], ["O", "2i", 0.1099, 0.1618, 0.7472], ["O", "2i", 0.0996, 0.6843, 0.0576], ["O", "2i", 0.192, 0.1919, 0.0815], ["O", "2i", 0.1798, 0.6576, 0.4391], ["O", "2i", 0.1959, 0.1664, 0.4927], ["O", "2i", 0.1968, 0.8403, 0.8079], ["O", "2i", 0.2695, 0.3391, 0.8439], ["O", "2i", 0.2872, 0.8296, 0.556], ["O", "2i", 0.3143, 0.8186, 0.1425], ["O", "2i", 0.3483, 0.0071, 0.909], ["O", "2i", 0.3987, 0.3266, 0.5665], ["O", "2i", 0.4076, 0.3633, 0.326], ["O", "2i", 0.4497, -0.0108, 0.6219], ["O", "2i", 0.4762, 0.6789, 0.9495]], "relaxed_in": "PBE", "starting_structure": "a calculated one from the Materials Project", "before_relaxation": {"space_group": "P-1", "cell": {"a": 7.667, "b": 8.442, "c": 11.47, "alpha": 82.43, "beta": 77.37, "gamma": 73.87}, "sites": [["Ag", "2i", 0.1618, 0.478, 0.2111], ["Ag", "2i", 0.3465, 0.0054, 0.2482], ["Ag", "2i", 0.4448, 0.4763, 0.7622], ["Mo", "2i", 0.0717, 0.7691, 0.51], ["Mo", "2i", 0.144, 0.1979, 0.9696], ["Mo", "2i", 0.1835, 0.0003, 0.6818], ["Mo", "2i", 0.2967, 0.7968, 0.9849], ["Mo", "2i", 0.4312, 0.2256, 0.4888], ["O", "1a", 0, 0, 0], ["O", "2i", 0.0312, 0.0079, 0.3786], ["O", "2i", 0.0375, 0.6272, 0.6323], ["O", "2i", 0.0976, 0.1676, 0.7729], ["O", "2i", 0.1128, 0.6703, 0.0242], ["O", "2i", 0.1725, 0.203, 0.1175], ["O", "2i", 0.1845, 0.6534, 0.3881], ["O", "2i", 0.1849, 0.1757, 0.5182], ["O", "2i", 0.2192, 0.8287, 0.7875], ["O", "2i", 0.2456, 0.3508, 0.8883], ["O", "2i", 0.2958, 0.826, 0.5342], ["O", "2i", 0.337, 0.7961, 0.1305], ["O", "2i", 0.3489, 0.0055, 0.9206], ["O", "2i", 0.39, 0.3751, 0.5887], ["O", "2i", 0.4022, 0.3348, 0.3491], ["O", "2i", 0.4461, 0.0126, 0.6207], ["O", "2i", 0.4904, 0.6521, 0.9153]]}}, "notes_on_the_results": {"notes": ["Relaxed Ag₆Mo₁₀O₃₃: space group P-1, 49 atoms in the primitive cell, 14.74 Å³ per atom, 4.91 g/cm³", "Neighbours: Ag1 has 5 O at 2.30 to 2.59 Å. Ag2 has 5 O at 2.44 to 2.54 Å. Ag3 has 5 O at 2.31 to 2.44 Å. Mo1 has 6 O (2 at 1.72 to 1.73, 2 at 1.94 to 1.99 and 2 at 2.30 to 2.32 Å, the nearest two 105° apart) [MoO₆ octahedron, uneven bonds, angles 73 to 105°]. Mo2, Mo3 and Mo4 have 6 O (4 at 1.72 to 1.97 and 2 at 2.26 to 2.48 Å) [MoO₆ octahedron, uneven bonds, angles 73 to 106°]. Mo5 has 6 O at 1.72 to 2.38 Å [MoO₆ octahedron, uneven bonds, angles 73 to 104°]. O1 has 4 Mo (2 at 2.26 and 2 at 2.30 Å). O2 has 3 Mo (1 at 1.94, 1 at 2.30 and 1 at 2.32 Å) and 1 Ag at 2.50 Å. O3, O7, O10, O14 and O17 have 1 Mo at 1.72 to 1.73 Å and 1 Ag at 2.30 to 2.36 Å (Mo–O–Ag 137 to 154°). O4 and O9 have 2 Mo (1 at 1.73 and 1 at 2.44 to 2.48 Å) (131 to 132° apart). O5 and O13 have 2 Mo at 1.92 to 1.93 Å (113 to 114° apart) and 1 Ag at 2.54 to 2.59 Å. O6, O12 and O15 have 1 Mo at 1.74 Å and 2 Ag at 2.38 to 2.47 Å. O8 and O11 have 3 Mo (2 at 1.92 to 1.99 and 1 at 2.27 to 2.32 Å, the nearest two 149 to 150° apart). O16 has 3 Mo (1 at 1.97, 1 at 2.19 and 1 at 2.38 Å) and 1 Ag at 2.44 Å. The shortest Ag–Ag distance is 3.20 Å, Mo–Mo 3.21 Å and Ag–Mo 3.66 Å.", "DFT ends in this structure both from the starting structure and from a learned potential's guess.", "Formation energy: −1.601 eV per atom, from fcc Ag (space group Fm-3m), bcc Mo (space group Im-3m) and O₂ molecules.", "Magnetism: no moments survive from a start with parallel spins.", "Band gap (PBE): 1.88 eV, indirect, from Γ to the zone-boundary point k = (0.5, 0, 0). The least direct gap is 1.96 eV, at a point near k = (0.44, 0.33, −0.11). Here k is in the reciprocal axes of the conventional cell."]}, "run_times": {"this_calculation": ["The learned potential PET-MAD, first guess at the structure, which DFT may not use (49 atoms): 22 s on 4 vCPUs (AMD EPYC).", "PBE single point, 3 runs (49 atoms): from 16 s to 61 s (both of those: 18 k-points, spin-polarised) on 16 vCPUs, summing to 1.8 min.", "PBE relaxation, 4 runs (49 atoms): from 9 s (12 k-points, 2 steps) to 34 s (18 k-points, 12 steps) on 16 vCPUs, summing to 79 s.", "PBE single point with band energies, 3 runs (49 atoms, 18 k-points): from 18 s (bands at 30 k-points) to 41 s (bands at 51 k-points) on 16 vCPUs, summing to 91 s.", "Together these used 75 vCPU-minutes."]}}